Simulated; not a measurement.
{"formula": "MnSi", "space_group": "P2_13", "property": "relaxed structure and ground state", "method": {"name": "r²SCANh", "program": "dft", "in_general": "The crystal is relaxed with density functional theory in a plane-wave PAW code, using r²SCANh, a hybrid of r²SCAN with a tenth of exact exchange, with spin. DFT starts from a learned potential's guess (PET-MAD or PET-OMat) where that lies near the starting structure, and from the starting structure too where the guess goes far. A few collinear magnetic orders are tried wherever a moment survives, and the relaxation keeps the starting symmetry unless such an order lowers it. All this is at 0 K, for perfectly ordered crystals, without zero-point energy, spin–orbit coupling, a Hubbard U or long-range dispersion forces. Here r²SCAN relaxes each crystal first and searches its magnetic orders. r²SCANh then relaxes it again on a coarser k-mesh, and its energy is corrected to the usual mesh by the change that r²SCAN shows between the two. That leaves an error of about 2 meV per atom in an insulator, and up to 20 in a metal. Where both functionals give a crystal no moments and a gap of over 0.15 eV, and r²SCAN shows that the coarser mesh displaces its structure, that is corrected in the same way.", "caveats": ["In a magnetic alloy or element, r²SCANh has several states of the d orbitals, and one of lower symmetry may lie below this one. In our tests in HSE06 one did in four of eight such metals, by 0.04 to 0.21 eV per atom. Opposed spins can themselves lower the symmetry and reach such a state, so the difference between the two orders may be off by as much."]}, "notes": ["In a magnetic alloy or element, r²SCANh has several states of the d orbitals, and one of lower symmetry may lie below this one. In our tests in HSE06 one did in four of eight such metals, by 0.04 to 0.21 eV per atom. Opposed spins can themselves lower the symmetry and reach such a state, so the difference between the two orders may be off by as much.", "r²SCANh began from r²SCAN's result, and ran on a coarser k-mesh. Its energy is corrected to the usual mesh by the change that r²SCAN shows between the two, which in a metal leaves it uncertain by 5 to 20 meV per atom."], "structure": {"cell": {"a": 4.587}, "sites": [["Mn", "4a", 0.1105, 0.1105, 0.1105], ["Si", "4a", 0.4049, 0.4049, 0.4049]], "relaxed_in": "r²SCANh", "starting_structure": "a measured one from the Crystallography Open Database", "before_relaxation": {"space_group": "P2_13", "cell": {"a": 4.556}, "sites": [["Mn", "4a", 0.1119, 0.1119, 0.1119], ["Si", "4a", 0.4038, 0.4038, 0.4038]]}}, "values": {"volume_Å3_per_atom": 12.07, "density_g_per_cm3": 5.71, "formation_energy_eV_per_atom": -0.115, "band_gap_eV": 0.0, "magnetic_order": "ferromagnetic", "net_spin_moment_μB_per_formula_unit": 2.29, "largest_atomic_spin_moment_μB": 2.6}, "measured": ["Measured at an unlisted temperature: a = 4.556 Å (Jørgensen and Rasmussen, Powder Diffraction, 1991; COD 9013972). The relaxed volume is 2.1% larger. In the measured cell, the relaxed fractional coordinates put every atom within 0.02 Å of its measured place."], "notes_on_the_results": {"notes": ["Relaxed MnSi: space group P2_13, 8 atoms in the primitive cell, 12.07 Å³ per atom, 5.71 g/cm³", "Neighbours: Mn has 7 Si (1 at 2.34, 3 at 2.42 and 3 at 2.55 Å) and 6 Mn at 2.82 Å. Si has 7 Mn (1 at 2.34, 3 at 2.42 and 3 at 2.55 Å). The shortest Si–Si distance is 2.84 Å.", "Formation energy: −0.115 eV per atom, from antiferromagnetic δ-Mn (space group Im-3m, not its usual form) and Si (space group Fd-3m).", "Magnetism: ferromagnetic, with a net moment of 2.29 μB per formula unit (μ₀M = 1.107 T). The moments within atomic spheres, whose radii are about 0.4 of each atom's shortest bond and so grow with it, are Mn 2.60, Si −0.19 μB. r²SCAN searched the magnetic orders from 14 collinear starts, and its best with opposed spins was then relaxed in r²SCANh too. In r²SCANh that lies 15.8 meV per Mn above parallel spins, give or take 40 on these k-meshes, which is too little to rank them. In r²SCAN itself, the best order with opposed spins lies 59 meV per Mn above parallel spins.", "r²SCAN had relaxed the crystal to 11.82 Å³ per atom.", "Band gap (r²SCANh): none, so it is a metal."]}, "run_times": {"this_calculation": ["r²SCAN single point, 8 runs: from 4 s (8 atoms, 432 k-points, light settings) to 45 s (8 atoms, 1,024 k-points, spin-polarised) on 4 vCPUs, summing to 2.9 min.", "r²SCAN single point, 13 runs (spin-polarised): from 14 s (8 atoms, 432 k-points, light settings) to 2.5 min (16 atoms, 216 k-points, light settings) on 16 vCPUs (Intel Xeon), summing to 11 min.", "r²SCAN relaxation, 3 runs (spin-polarised): from 27 s (8 atoms, 432 k-points, 5 steps) to 3.9 min (16 atoms, 200 k-points, 5 steps) on 16 vCPUs (Intel Xeon), summing to 7.7 min.", "r²SCANh single point, 6 runs (spin-polarised): from 35 s (8 atoms, 128 k-points) to 9.0 min (16 atoms, 64 k-points) on 16 vCPUs, summing to 17 min.", "r²SCANh relaxation, 2 runs (spin-polarised): 2.3 min (8 atoms, 128 k-points, 6 steps) and 26 min (16 atoms, 64 k-points, 5 steps) on 16 vCPUs (AMD EPYC).", "Together these used 17 vCPU-hours."]}}